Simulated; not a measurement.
{"formula": "C6H8Cl2N2O2Zn", "space_group": "Pc", "property": "Seebeck coefficient against doping and temperature", "of": {"carriers": "electrons"}, "method": {"name": "Boltzmann equation at a constant relaxation time, on HSE06's bands with spin–orbit coupling, as our own script fitted them to its levels and r²SCAN's", "program": "The DFT code and BoltzTraP2 26.3.1", "known_error": "In our only tests with gaps over 1 eV in r²SCAN, on three oxides and TiCoSb, whose gaps reach 2.2 eV, it fell short of all 14 measured coefficients, typically by a third. Our checks add no k-points between the lines that a note describes, so a value can occasionally be off by several times what they show, above all where many bands cross near an edge, as in a supercell."}, "notes": ["Each mass is that of one parabolic band with as many electrons and the same conductivity or Seebeck coefficient.", "The values without an axis are for grains of all orientations side by side. In so low a symmetry the axes are the conductivity's principal ones, which are found anew at each doping and temperature.", "While one sign of carrier conducts, the coefficient depends on how the relaxation time changes with energy, and not on its length. The second set of values has scattering in proportion to the density of states, which in doped crystals missed measurements by more, nearly always falling short, and sometimes had the wrong sign.", "The highest power factor is sought among the dopings of 10¹⁷ to 10²¹ per cm³ that give the coefficient the carriers' own sign, and leave the Fermi level within 0.5 eV of the gap.", "Doping only moves the Fermi level in the static crystal's bands, which is crude at 10²¹ per cm³. Phonon drag and polarons are left out, and whether the crystal can be so doped or so heated isn't calculated.", "The remaining notes are on the crystal's structure and ground state.", "The gap in r²SCAN+rVV10 is typically 20 to 30% too narrow, by our tests."], "caution": "Some of these results are doubtful; see the notes after them.", "values": {"net_doping_per_cm3": [1e+18, 1e+19, 1e+20, 1e+21], "seebeck_coefficient_microvolt_per_K": {"300 K": [-714, -515, -317, -119], "600 K": [-754, -556, -357, -153], "900 K": [-776, -578, -379, -176]}, "seebeck_coefficient_with_scattering_by_density_of_states_microvolt_per_K": {"300 K": [-682, -483, -285, -88], "600 K": [-745, -546, -348, -150], "900 K": [-789, -591, -392, -197]}, "seebeck_coefficient_by_axis_microvolt_per_K": {"best conducting": {"300 K": [-688, -489, -290, -86], "600 K": [-762, -564, -364, -160], "900 K": [-783, -585, -386, -184]}, "second": {"300 K": [-727, -528, -330, -131], "600 K": [-730, -531, -332, -126], "900 K": [-750, -551, -352, -146]}, "third": {"300 K": [-754, -555, -356, -155], "600 K": [-779, -581, -382, -177], "900 K": [-798, -600, -401, -197]}}, "conductivity_over_relaxation_time_1e18_per_ohm_m_s": {"300 K": [0.0028, 0.028, 0.27, 2.1], "600 K": [0.0014, 0.014, 0.14, 1.2], "900 K": [0.00095, 0.0095, 0.094, 0.82]}, "conductivity_over_relaxation_time_by_axis_1e18_per_ohm_m_s": {"best conducting": {"300 K": [0.0038, 0.038, 0.37, 2.5], "600 K": [0.0016, 0.016, 0.16, 1.4], "900 K": [0.0011, 0.011, 0.11, 0.98]}, "second": {"300 K": [0.0029, 0.029, 0.29, 2.4], "600 K": [0.0016, 0.016, 0.15, 1.2], "900 K": [0.00095, 0.0094, 0.093, 0.76]}, "third": {"300 K": [0.0016, 0.016, 0.16, 1.5], "600 K": [0.001, 0.01, 0.1, 0.94], "900 K": [0.00079, 0.0079, 0.078, 0.71]}}, "fermi_level_above_the_conduction_band_bottom_eV": {"300 K": [-0.17, -0.11, -0.05, 0.02], "600 K": [-0.39, -0.27, -0.15, -0.02], "900 K": [-0.62, -0.44, -0.26, -0.07]}, "conductivity_mass_in_electron_masses": {"300 K": [10, 10, 10, 13], "600 K": [20, 20, 20, 24], "900 K": [30, 30, 30, 35]}, "seebeck_mass_in_electron_masses": {"300 K": [5.5, 5.5, 5.4, 4.5], "600 K": [3.8, 3.8, 3.7, 3.1], "900 K": [3.0, 3.0, 2.9, 2.6]}, "highest_power_factor_over_relaxation_time_1e10_W_per_m_K2_s": {"300 K": 3.9, "600 K": 3.0, "900 K": 2.6}, "doping_at_that_power_factor_per_cm3": {"300 K": 4e+20, "600 K": 6e+20, "900 K": 7e+20}, "seebeck_coefficient_at_that_power_factor_microvolt_per_K": {"300 K": -195, "600 K": -202, "900 K": -204}, "gap_of_these_bands_eV": 5.83}, "structure": {"cell": {"a": 4.815, "b": 10.34, "c": 9.874, "beta": 102.95}, "sites": [["N", "2a", 0, 0.2068, 0], ["N", "2a", 0.1924, 0.2624, 0.8311], ["H", "2a", 0.1302, 0.0075, 1.0164], ["H", "2a", 0.1844, 0.2917, 0.6216], ["H", "2a", 0.1778, 0.4347, 0.7218], ["H", "2a", 0.375, 0.0794, 0.7973], ["H", "2a", 0.4985, 0.3455, 0.7381], ["H", "2a", 0.7279, 0.3019, 0.1034], ["H", "2a", 0.7382, 0.1319, 0.1221], ["H", "2a", 0.9632, 0.4026, 0.925], ["Zn", "2a", 0.6305, 0.2623, 0.4254], ["C", "2a", 0.0408, 0.3053, 0.9188], ["C", "2a", 0.0863, 0.231, 0.255], ["C", "2a", 0.1339, 0.0986, 0.9641], ["C", "2a", 0.2541, 0.1336, 0.8575], ["C", "2a", 0.2682, 0.3386, 0.7208], ["C", "2a", 0.8682, 0.2177, 0.118], ["O", "2a", 0.3463, 0.2253, 0.2516], ["O", "2a", 0.9984, 0.2466, 0.3641], ["Cl", "2a", 0.5908, 0.4657, 0.4918], ["Cl", "2a", 0.6743, 0.1135, 0.591]], "relaxed_in": "r²SCAN+rVV10", "starting_structure": "a measured one from the Crystallography Open Database"}, "ground_state": {"method": "r²SCAN+rVV10", "program": "dft", "energy_above_hull_meV_per_atom": 198, "magnetic_order": "none"}, "notes_on_the_results": {"notes": ["The electrons are so heavy that they may hop rather than move in bands, which the calculation assumes.", "The bands are r²SCAN's, corrected by a fit to HSE06's own levels at 37 k-points. Near the edges the fit misses a point that is left out of it by about 2 meV, on average.", "The bands have a gap of 5.83 eV, against a gap of 4.87 eV in r²SCAN with spin–orbit coupling.", "Within 0.3 eV of their bottom, the conduction bands have minima at the zone-boundary point k = (0.5, 0, 0) (one valley) and at the zone-boundary point k = (0.5, 0, −0.5) (one valley, 0.04 eV higher). Here k is in the reciprocal axes of the conventional cell. Valleys with a barrier of under 15 meV between them count as one. Where two bands cross, the interpolation can make the crossing look like a valley.", "The sums count the calculated bands' states within 1.2 eV of the band edges, with BoltzTraP2's limit on the Fermi function's argument (fd._FD_XMAX) set to 60. For the second set, our script finds the mean squared velocity at each energy in bins of 0.005 meV, on up to eight randomly shifted k-meshes.", "BoltzTraP2 interpolated the bands from 217 k-points that symmetry leaves distinct, and misses further points near the edges by about 1 meV. The crystal's lattice planes lie up to 10.3 Å apart, so each k-point near a band edge was put on a line of 12 across the zone, at right angles to those planes. As a check, the sums were repeated with lines of half as many, and with a Fourier series that is smoother from one line to the next, each time with other random shifts. That changes the given tables of Seebeck coefficients and conductivities by 2% or less, with a coefficient's size taken as at least 86 μV/K and at most 500.", "The remaining notes are on the crystal's structure and ground state.", "Its volume ends 5% smaller than in the measured structure from which it began. The calculation leaves out thermal and zero-point expansion."]}, "run_times": {"this_property": ["r²SCAN single point (42 atoms, 24 k-points): 25 s on 4 vCPUs (AMD EPYC).", "r²SCAN single point (42 atoms, 84 k-points): 22 s on 16 vCPUs (AMD EPYC).", "r²SCAN single point with band energies, 3 runs (42 atoms, 24 k-points): from 11 s (bands at 11 k-points) to 36 s (bands at 73 k-points) on 16 vCPUs (AMD EPYC), summing to 64 s.", "r²SCAN+SOC single point with band energies, 4 runs (42 atoms, 24 k-points): from 24 s (bands at 7 k-points) to 1.9 min (bands at 30 k-points) on 16 vCPUs, summing to 4.8 min.", "Gaussian-process model of a hybrid's correction to the bands, 3 runs: 1 to 2 s each on 4 vCPUs (AMD EPYC), summing to 4 s.", "HSE06+SOC single point with band energies, 3 runs (42 atoms, 12 k-points, light settings): from 4.6 min to 5.8 min (both of those: bands at 9 k-points) on 32 vCPUs (Intel Xeon), summing to 16 min.", "r²SCAN+SOC single point with band energies, 2 runs (42 atoms, 24 k-points): 2.5 min (bands at 82 k-points) and 8.6 min (bands at 81 k-points) on 16 vCPUs (Intel Xeon).", "BoltzTraP2, band interpolation and Boltzmann transport, 3 runs (42 atoms, 42 bands): from 43 s (217 irreducible k-points) to 51 s (114 irreducible k-points) on 4 vCPUs (AMD EPYC), summing to 2.4 min.", "BoltzTraP2, band interpolation and search for valleys (42 atoms, 42 bands, 60 irreducible k-points): 3 s on 4 vCPUs (AMD EPYC).", "Together these used 13 vCPU-hours."]}}